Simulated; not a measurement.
{"formula": "Zr3C", "space_group": "R-3m", "property": "Bader charges", "method": {"name": "r²SCAN, with Bader's analysis of the density", "program": "our DFT code", "known_error": "In our tests on over 100 crystals, our DFT code's and VASP's mean charges of an element differed by 0.01 e in the median, and by about 0.3 e at most, in perchlorates, where our DFT code's match a calculation with all the electrons."}, "notes": ["Sites are numbered by element in the order of the structure's list, and are given only where an element's atoms differ by 0.05 e or more.", "A Bader charge is not an oxidation state: in a salt it's usually smaller, and in an alloy it also counts how the atoms share the space.", "Our own script averages the atoms' charges, and gives any maximum of the density on a bond between two like atoms of a non-metal or metalloid to those atoms.", "Electrons between the atoms, as in an electride, count as an atom's unless the density has a maximum there."], "structure": {"cell": {"a": 3.286, "c": 24.227}, "sites": [["Zr", "3a", 0, 0, 0], ["Zr", "6c", 0, 0, 0.2207], ["C", "3b", 0, 0, 0.5]], "relaxed_in": "r²SCAN", "starting_structure": "a calculated one from the Alexandria database"}, "values": {"mean_charges_e": {"Zr": 0.71, "C": -2.14}, "charges_of_unlike_sites_e": {"Zr1": -0.45, "Zr2": 1.3}, "mean_basin_volumes_Å3": {"Zr": 20.4, "C": 14.3}}, "ground_state": {"method": "r²SCAN", "program": "our DFT code", "energy_above_hull_meV_per_atom": 82, "magnetic_order": "none"}, "run_times": {"this_property": ["Our DFT code, r²SCAN single point with Bader charges (4 atoms, 3,200 k-points): 15 s on 4 vCPUs (AMD EPYC)."]}}